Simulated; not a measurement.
{"formula": "Ba2MgAsP", "space_group": "Cmc2_1", "property": "lattice thermal conductivity", "of": {"temperature_K": 600}, "method": {"name": "the phonons' Boltzmann equation with three-phonon, four-phonon and isotope scattering, and wave-like tunnelling between branches, on forces from r²SCAN+rVV10", "program": "The DFT code, phono3py 4.13 and FourPhonon 1.3, with our own scripts for the force constants", "known_error": "In our test of r²SCAN near 300 K on 7 crystals with such strongly damped phonons, it was typically a factor of 1.4 from the measured value, and mostly too low."}, "notes": ["The crystal is taken as perfectly ordered, and any mixing of its elements on one kind of site, as in a solid solution, would usually lower the conductivity, and greatly if their masses differ widely.", "The conductivity is a mean over directions, for the perfect lattice as it is at 0 K, whether or not that survives to this temperature.", "The force constants were fitted to the forces in 142 randomly displaced supercells, with Born charges found by perturbation theory with r²SCAN.", "The strongest bonds set the cubic forces' share, which says little of a loosely held atom.", "The carriers' medians are weighted by the heat that each mode carries, and that of the free path needn't be the product of the other two. These medians follow whichever modes still carry the heat, so more scattering can raise them.", "The carriers' speed along a direction is only its part that way, and the figures that name no direction are of the mean.", "Branches are counted from the lowest at each wavevector.", "The phonons' mesh has 810 wavevectors, and a listed mode's share of the heat is that of all its equivalent wavevectors together. The modes nearest Γ also stand for the longer waves that the mesh misses, so their shares, and those of the lowest frequencies, depend on the mesh.", "Tunnelling between branches is in the conductivity, and is left out of the shares of the heat and of the medians.", "An element's sites are numbered in the order in which the structure lists them.", "Wavevectors q are in the reciprocal axes of the conventional cell. After ≡ comes the shortest equivalent one."], "caution": "Some of these results are doubtful; see the notes after them.", "structure": {"cell": {"a": 4.509, "b": 17.039, "c": 8.137}, "sites": [["Ba", "4a", 0, 0.0446, 0], ["Ba", "4a", 0, 0.2064, 0.3359], ["Mg", "4a", 0, 0.4058, 0.1432], ["As", "4a", 0, 0.4427, 0.8047], ["P", "4a", 0, 0.1666, 0.7128]], "relaxed_in": "r²SCAN+rVV10", "starting_structure": "a calculated one from the Open Quantum Materials Database"}, "values": {"conductivity_W_per_m_K": 1.2, "conductivity_by_axis_W_per_m_K": {"a": 1.7, "b": 0.85, "c": 1.1}, "isotopically_pure_conductivity_W_per_m_K": 1.2, "conductivity_in_100_nm_grains_W_per_m_K": 0.96, "conductivity_by_axis_within_one_100_nm_grain_W_per_m_K": {"a": 1.4, "b": 0.63, "c": 0.84}, "frequency_below_which_heat_is_carried_in_100_nm_grains_cm-1": {"50%": 42, "90%": 163}, "percent_of_heat_by_the_lowest_three_branches_in_100_nm_grains": 68, "lattice_thermal_diffusivity_mm2_per_s": 0.94, "isochoric_heat_capacity_MJ_per_m3_K": 1.31, "heat_carriers": {"median_free_path_nm": 20, "median_speed_km_per_s": 2.1, "median_lifetime_ps": 9.1, "percent_of_heat_capacity_that_carries_half_the_heat": 0.87}, "heat_carriers_along_the_best_direction": {"median_speed_km_per_s": 1.7, "median_lifetime_ps": 6.6, "percent_of_heat_capacity_that_carries_half_the_heat": 0.95}, "heat_carriers_along_the_worst_direction": {"median_speed_km_per_s": 1.7, "median_lifetime_ps": 12, "percent_of_heat_capacity_that_carries_half_the_heat": 0.19}, "frequency_below_which_heat_is_carried_cm-1": {"50%": 37, "90%": 140}, "percent_of_heat_by_frequency_cm-1": {"0 to 20": 16, "20 to 40": 41, "40 to 60": 19, "60 to 80": 8, "80 to 100": 4, "100 to 120": 1, "120 to 140": 1, "140 to 160": 1, "160 to 180": 3, "180 to 200": 1, "over 200": 4}, "percent_of_heat_by_branch": {"1": 25, "2": 23, "3": 27, "4": 3, "5": 2, "6": 1, "7 to 30": 18}, "modes_that_carry_the_most_heat": [{"branch": 3, "at": "q = (1/15, 0, 0)", "equivalent_wavevectors": 2, "frequency_cm-1": 21, "speed_km_per_s": 4.2, "lifetime_ps": 44, "percent_of_heat": 3.7}, {"branch": 3, "at": "q = (1/15, 0, 1/9)", "equivalent_wavevectors": 4, "frequency_cm-1": 29, "speed_km_per_s": 4.2, "lifetime_ps": 21, "percent_of_heat": 3.0}, {"branch": 3, "at": "q = (0, 1/3, 1/9)", "equivalent_wavevectors": 4, "frequency_cm-1": 31, "speed_km_per_s": 3.6, "lifetime_ps": 21, "percent_of_heat": 3.0}, {"branch": 3, "at": "q = (0, 0, 1/9)", "equivalent_wavevectors": 2, "frequency_cm-1": 17, "speed_km_per_s": 3.8, "lifetime_ps": 45, "percent_of_heat": 2.7}, {"branch": 2, "at": "q = (1/15, 1/3, 1/9)", "equivalent_wavevectors": 8, "frequency_cm-1": 22, "speed_km_per_s": 2.3, "lifetime_ps": 24, "percent_of_heat": 2.2}, {"branch": 3, "at": "q = (1/15, 1/3, 1/9)", "equivalent_wavevectors": 8, "frequency_cm-1": 38, "speed_km_per_s": 3.7, "lifetime_ps": 8.8, "percent_of_heat": 2.2}, {"branch": 1, "at": "q = (1/15, 0, 1/9)", "equivalent_wavevectors": 4, "frequency_cm-1": 15, "speed_km_per_s": 2.2, "lifetime_ps": 52, "percent_of_heat": 2.1}, {"branch": 3, "at": "q = (0, 1/3, 0)", "equivalent_wavevectors": 2, "frequency_cm-1": 24, "speed_km_per_s": 3.7, "lifetime_ps": 20, "percent_of_heat": 1.9}], "heat_capacity_weighted_anharmonic_linewidth_percent_of_frequency": 4.1, "cubic_forces_at_classical_thermal_displacements_percent_of_harmonic": 26, "four_phonon_percent_of_heat_carrying_phonons_scattering": 9, "tunnelling_percent_of_conductivity": 10}, "ground_state": {"method": "r²SCAN+rVV10", "program": "dft", "energy_above_hull_meV_per_atom": 1, "magnetic_order": "none"}, "notes_on_the_results": {"notes": ["The conductivity would be 10% higher without four-phonon scattering, and 1% lower in the relaxation-time approximation.", "Our own correction for the longest sound waves, which phono3py's mesh samples poorly, gives 11% of the conductivity.", "The grains' walls are taken to scatter every phonon. The conductivity in grains includes 0.12 W/(m K) of tunnelling, which was calculated again with the walls' scattering added to the modes' widths. The values by axis within one grain include tunnelling.", "Tunnelling isn't calculated again for the mean values without four-phonon scattering and with one isotope of each element, but is held at 0.12 W/(m K).", "By the fitted force constants, the lowest optical mode at Γ is 59 cm⁻¹, moving the atoms mostly along b, with 73% of its kinetic energy on Ba (38% on Ba2 and 35% on Ba1) and 23% on As; and the lowest mode of the waves that double the cell, at the zone-boundary point q = (1, 0, 0) ≡ (0, 1, 0), is 35 cm⁻¹, moving the atoms mostly along c, with 64% of its kinetic energy on Ba (49% on Ba1 and 15% on Ba2) and 27% on As. Under 40 cm⁻¹ the fit can be off by tens of cm⁻¹, and can hide a weak instability. A mode can be low because its atoms are heavy, so these shares needn't show which atom is held most loosely.", "At 600 K its phonons are strongly damped. Heat then also shifts their frequencies, which is left out, and can change the value by a third or more.", "A separate calculation of its harmonic spectrum, by frozen waves, found no imaginary mode at its own wavevectors.", "The remaining notes are on the crystal's structure and ground state.", "At its size, the gap in r²SCAN+rVV10 is typically 20 to 40% too narrow, by our tests, and can be under half the real one."]}, "run_times": {"this_property": ["Drawing of randomly displaced supercells: 1 s on 4 vCPUs (AMD EPYC).", "r²SCAN+rVV10 single point, 146 runs: from 7 s (30 atoms, 8 k-points) to 24 s (50 atoms, 8 k-points) on 16 vCPUs (AMD EPYC), summing to 31 min.", "r²SCAN DFPT permittivity and Born charges with their ground state (10 atoms, 80 k-points, further k-points of its own for the field's response): 49 s on 16 vCPUs (AMD EPYC).", "phono3py and FourPhonon, phonon Boltzmann transport with three-phonon scattering and randomly sampled four-phonon processes, after a fit of force constants to given forces (10 atoms, 810 three-phonon q-points): 4.2 min on 16 vCPUs (Intel Xeon).", "Together these used 9.7 vCPU-hours."]}}